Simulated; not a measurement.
{"formula": "Tl2CeSb2S6", "space_group": "C2/m", "property": "electric field gradients and quadrupole couplings", "method": {"name": "r²SCAN+rVV10", "program": "dft", "known_error": "In our tests on 74 crystals, 83 quadrupole couplings of various elements lay typically 10% from the measured ones, and within 25% four times in five, though small ones can be far off."}, "notes": ["The gradients are for atoms at rest. Vzz is the tensor's principal value of largest size. A coupling is the size of eQVzz/h, for the isotope's tabulated quadrupole moment Q (Stone, IAEA, INDC(NDS)-0833, 2021). A site's number counts its element's sites in the structure's order.", "Spin–orbit coupling is left out, which can move the gradients at and beside Tl, Ce and Sb. In our tests it moved some heavy elements' by next to nothing, and Bi's in Bi₂Se₃ by over half.", "We haven't compared a gradient at Tl with measurement, so the known error doesn't cover it.", "The remaining notes are on the crystal's structure and ground state.", "r²SCAN leaves the 4f electron of trivalent Ce at the Fermi level, which can make an insulator a metal. A partly filled 4f shell has several states in r²SCAN, and a calculation can end in one that is up to 0.1 eV per atom above the lowest.", "Without spin–orbit coupling, a narrow gap in r²SCAN+rVV10 of a compound of Sb, Te, Hg or Tl can be too wide as well as too narrow."], "caution": "The crystal's structure or ground state is in some doubt; see the notes after the results.", "structure": {"cell": {"a": 6.916, "b": 12.09, "c": 7.708, "beta": 107.96}, "sites": [["Tl", "4g", 0, 0.1671, 0], ["Ce", "2c", 0, 0, 0.5], ["Sb", "4h", 0, 0.3322, 0.5], ["S", "4i", 0.2622, 0, 0.2975], ["S", "8j", 0.2324, 0.167, 0.6994]], "relaxed_in": "r²SCAN+rVV10", "starting_structure": "a calculated one from the Alexandria database"}, "values": {"sites": {"Tl": {"Vzz_1e21_V_per_m2": -8.19, "asymmetry": 0.18}, "Ce": {"Vzz_1e21_V_per_m2": null}, "Sb": {"Vzz_1e21_V_per_m2": -1.61, "asymmetry": 0.39, "Vzz_axis": "at 52° to its shortest bond (to S)", "isotope": "121Sb", "quadrupole_coupling_size_MHz": 21.2, "highest_NQR_line_MHz": 6.17}, "S1": {"Vzz_1e21_V_per_m2": -7.76, "asymmetry": 0.1, "isotope": "33S", "quadrupole_coupling_size_MHz": 13.0, "highest_NQR_line_MHz": 6.52}, "S2": {"Vzz_1e21_V_per_m2": -6.57, "asymmetry": 0.26, "isotope": "33S", "quadrupole_coupling_size_MHz": 11.0, "highest_NQR_line_MHz": 5.57}}}, "ground_state": {"method": "r²SCAN+rVV10", "program": "dft", "energy_above_hull_meV_per_atom": 68, "magnetic_order": "none"}, "notes_on_the_results": {"notes": ["In 10²¹ V/m², Vzz comes out as +9.06 (asymmetry 0.12) at Ce. That isn't given as a value, since the f shell may be partly filled, and this calculation can't be relied on for which of its orbitals are filled.", "By Löwdin's projections, Sb's p orbital along the axis of Vzz holds 0.75 electrons, and the two across it 0.74 each on average. These counts move charge from anions to cations, so they compare only between sites with like neighbours, and to about 0.03 electron. In our tests an imbalance of under 0.2 electron followed the gradient poorly.", "The remaining notes are on the crystal's structure and ground state.", "Its Ce comes out tetravalent, with no moment, which is doubtful in a compound without N, O, F or Cl: in our tests Ce was trivalent in all 30 such compounds that had a gap and a measured structure, though most of their formulas ask for that. So the real crystal, if it exists, may have moments on Ce, and then a narrower gap or none, whatever the method's usual error."]}, "run_times": {"this_property": ["r²SCAN+rVV10 single point with electric field gradients (11 atoms, 135 k-points): 10 s on 16 vCPUs (AMD EPYC).", "r²SCAN+rVV10 single point (11 atoms, 135 k-points): 26 s on 16 vCPUs (Intel Xeon).", "Together these used 9.6 vCPU-minutes."]}}